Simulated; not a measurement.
{"formula": "GaH2Cl3", "space_group": "Cmcm", "property": "effective masses", "method": {"name": "r²SCAN+rVV10 without spin–orbit coupling or phonons, as the bare bands' conductivity masses, averaged over each edge's carriers at 300 K", "program": "The DFT code and BoltzTraP2 26.3.1", "known_error": "We have no test on bands as narrow as its holes', whose masses depend strongly on the functional, and whose real carriers often hop as small polarons, while in our tests the electrons' masses of 12 semiconductors were 8% off HSE06's."}, "notes": ["A carrier's mass is the harmonic mean over directions.", "The distance to the next band is the least at one k-point, among the states within 0.1 eV of the edge.", "Coordinates of k are in the reciprocal axes of the conventional cell.", "The remaining notes are on the crystal's structure and ground state.", "The gap of a halide in r²SCAN+rVV10 is typically 25 to 35% too narrow, by our tests."], "structure": {"cell": {"a": 6.778, "b": 11.067, "c": 6.494}, "sites": [["Ga", "4c", 0, 0.0586, 0.25], ["H", "8g", 0.0551, 0.764, 0.25], ["Cl", "4c", 0, 0.2511, 0.25], ["Cl", "8e", 0.2315, 0, 0]], "relaxed_in": "r²SCAN+rVV10", "starting_structure": "a calculated one from the Alexandria database"}, "values": {"electron_mass_mₑ": 0.96, "electron_masses_by_direction_mₑ": {"along c": 0.54, "along a": 0.93, "along b": 5.2}, "electron_density_of_states_mass_mₑ": 1.8, "effective_density_of_conduction_states_at_300_K_per_cm3": 6e+19, "conduction_bottom_at": "zone-boundary point k = (0, 1, 0)", "distance_to_the_next_conduction_band_eV": 0.58, "hole_mass_mₑ": 4.4, "hole_masses_by_direction_mₑ": {"along b": 2.0, "along c": 8.0, "along a": 14}, "hole_density_of_states_mass_mₑ": 6.5, "effective_density_of_valence_states_at_300_K_per_cm3": 4.2e+20, "valence_top_at": "zone-boundary point k = (0, 1, 0)", "distance_to_the_next_valence_band_eV": 0.0}, "ground_state": {"method": "r²SCAN+rVV10", "program": "dft", "energy_above_hull_meV_per_atom": 32, "magnetic_order": "none"}, "run_times": {"this_property": ["r²SCAN+rVV10 single point with band energies, 5 runs (12 atoms, 36 k-points): from 7 s (bands at 48 k-points) to 14 s (bands at 320 k-points) on 16 vCPUs (Intel Xeon), summing to 58 s.", "r²SCAN+rVV10 single point with band energies (12 atoms, 36 k-points, bands at 1 k-point): 4 s on 4 vCPUs (Intel Xeon).", "BoltzTraP2, band interpolation and Boltzmann transport (12 atoms, 8 bands, 546 irreducible k-points): 6 s on 4 vCPUs (AMD EPYC).", "Together these used 16 vCPU-minutes."]}}